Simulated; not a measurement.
{"material": "amorphous La₅₂Hf₄₈ oxide", "family": "amorphous high-κ oxides", "design": {"base": "Hf", "second": "La", "second_percent": 52, "third": null, "third_percent": 0, "fourth": null, "fourth_percent": 0, "nitrogen": 0}, "nominal_atomic_percent": {"Hf": 17.52, "La": 18.98, "O": 63.5}, "method": "One cell of this glass, which learned potentials quenched from the melt and DFT then relaxed. One cell's values scatter about the glass's. Springs kept the hot anions from pairing. So fast a quench leaves more disorder than a real glass has, and the composition may really crystallise or unmix. VASP then calculated the cells in r²SCAN+rVV10 at one k-point, without spin. A cell counts as relaxed if no force is over 0.15 eV/Å. A learned potential proposes how the ions follow a strain or a field, and directions in which it slides are pinned. That can leave one cell's modulus a fifth too high. The moduli are Voigt's averages, an upper bound. Neighbours are counted within 1.32 times the cation's usual distance to its three nearest anions, and their means are over the cations. The mean bond length averages each kind of bond's median. The formation energy is from the elements' crystals and molecules, whose runs had their own cutoff and k-meshes, with no correction. The electrons' responses are plain r²SCAN's. The spectrum is of independent electrons on a finer mesh, with the empty bands raised by HSE06's shift. Tauc's line is fitted where α is 30,000 to 200,000 per cm, and no gap is given where it ends well below the cells' lowest transitions. The index is at 633 nm, from ε∞ in a finite field, with that spectrum's dispersion.", "check_against_measurements": {"summary": "Against measurements on dense films and bulk glasses of oxides and oxynitrides, this method's mean error, and its root-mean-square error in a change, were: density 1% low and 5% (45 cases); Young's modulus 18% low and 21% (29 cases); index 1% high and 3% (34 cases); dielectric constant κ 3% low and 37% (76 cases); Tauc gap 13% low and 23% (31 cases, and 1 with no value). Over amorphous materials of all sorts, they were 1% high and 2% for 50 bond lengths, and 1% high and 13% for 53 coordination numbers. No formation energy or thermal conductivity was compared.", "properties": {"density": {"bar": "met", "least_change_taken_as_resolved": "12%"}, "Young's modulus": {"bar": "missed, with an error in a change of 21% (23% among films), against a bar of 11% and 64% for predicting no change", "least_change_taken_as_resolved": "26%"}, "refractive index": {"bar": "missed, with an error in a change of 4.1% among films, against a bar of 3.5% and 19% for predicting no change", "least_change_taken_as_resolved": "7%"}, "dielectric constant κ": {"bar": "missed, with an error in a change of 37% (45% among films), against a bar of 15% and 90% for predicting no change", "least_change_taken_as_resolved": "57%"}, "Tauc gap": {"bar": "missed, with an error in a change of 23%, against a bar of 9% and 39% for predicting no change", "least_change_taken_as_resolved": "26%"}, "mean bond length": {"bar": "missed, with an error in a change of 2.7% among films, against a bar of 2% and 22% for predicting no change", "least_change_taken_as_resolved": "4%"}, "mean coordination number": {"bar": "missed, with an error in a change of 13% (15% among films), against a bar of 10% and 69% for predicting no change", "least_change_taken_as_resolved": "17%"}}}, "known_limit": "In the comparison with measurements, five of nine films with much La or Zr had a calculated κ of 1.6 to 1.8 times the measured one, though two of LaLuO₃ had a third too little. So a rise in κ that comes from adding either may not be real.", "atoms_in_the_cell": {"Hf": 18, "La": 20, "O": 66}, "density_g_per_cm3": 7.21, "youngs_modulus_gpa": 78.359, "mean_coordination": 6.342, "mean_bond_length_angstrom": 2.304, "formation_energy_ev_per_atom": -3.728, "static_dielectric_constant": 18.419, "refractive_index": 2.012, "tauc_gap_ev": 5.416, "bulk_modulus_gpa": 89.67, "shear_modulus_gpa": 28.928, "electronic_dielectric_constant": 3.931, "hse06_gap_between_levels_at_gamma_ev": 4.985, "failures": [], "structure_from_the_learned_potential": {"cubic_cell_side_angstrom": 11.778, "positions_angstrom": {"Hf": [[6.604, 1.105, 11.066], [2.504, 7.957, 1.371], [8.263, 8.732, 4.081], [2.724, 11.068, 2.689], [6.126, 11.325, 4.411], [5.068, 1.694, 2.049], [11.209, 5.901, 8.36], [9.055, 6.474, 1.938], [0.903, 0.009, 9.119], [2.019, 3.5, 6.901], [1.518, 7.172, 6.251], [5.696, 7.341, 9.359], [8.043, 6.227, 6.96], [9.352, 11.495, 9.82], [9.498, 11.718, 3.897], [11.129, 1.382, 6.833], [5.454, 4.449, 7.743], [1.15, 1.791, 4.227]], "La": [[10.432, 8.997, 6.983], [3.955, 10.186, 11.08], [3.522, 2.026, 9.887], [11.612, 8.301, 11.083], [8.687, 5.978, 10.485], [1.752, 3.314, 1.162], [8.201, 2.66, 8.653], [6.665, 10.29, 7.732], [11.719, 0.084, 0.685], [3.017, 4.968, 3.819], [7.611, 9.44, 0.633], [2.632, 10.511, 6.465], [5.442, 6.346, 1.235], [11.002, 5.055, 4.56], [2.585, 6.044, 9.844], [11.728, 3.121, 10.033], [0.03, 8.892, 3.58], [9.028, 2.946, 1.297], [7.661, 2.749, 5.127], [5.142, 7.422, 5.549]], "O": [[2.791, 11.246, 8.944], [11.384, 6.081, 10.398], [2.471, 9.152, 3.132], [0.473, 8.099, 1.437], [3.707, 3.423, 8.009], [4.846, 6.258, 3.565], [5.961, 1.589, 3.87], [6.221, 5.399, 6.158], [9.015, 10.091, 8.454], [10.852, 10.982, 2.586], [1.316, 1.177, 10.736], [2.08, 11.67, 4.519], [8.519, 7.751, 5.808], [9.543, 7.539, 0.368], [7.833, 5.214, 0.825], [0.929, 4.56, 8.31], [7.457, 7.649, 2.454], [11.202, 0.755, 4.894], [11.489, 10.601, 10.187], [1.632, 1.127, 2.294], [1.143, 6.633, 4.288], [9.899, 7.457, 3.491], [9.269, 1.953, 6.728], [2.204, 8.081, 11.121], [2.541, 5.325, 6.159], [6.217, 10.925, 11.42], [6.77, 2.036, 1.117], [3.914, 3.267, 2.182], [9.806, 9.871, 4.879], [2.067, 10.581, 0.851], [5.024, 11.108, 6.058], [8.616, 1.683, 10.943], [5.06, 9.214, 9.238], [2.234, 3.843, 10.736], [9.919, 4.284, 9.033], [2.682, 2.633, 5.185], [0.907, 3.611, 3.299], [7.096, 7.651, 10.801], [8.936, 4.793, 5.894], [7.442, 0.257, 9.204], [9.414, 6.963, 8.359], [6.651, 7.822, 7.588], [7.927, 10.535, 2.986], [7.801, 0.133, 5.284], [10.592, 1.154, 8.988], [4.467, 1.094, 0.095], [2.819, 6.015, 1.54], [4.469, 8.519, 0.976], [9.064, 1.801, 3.277], [11.27, 2.532, 0.531], [3.213, 8.294, 6.344], [9.937, 4.783, 2.519], [0.938, 7.364, 8.331], [6.522, 2.857, 7.098], [4.68, 6.271, 10.81], [4.413, 6.185, 8.195], [4.664, 11.482, 2.708], [6.432, 9.257, 4.79], [0.179, 3.014, 5.892], [0.151, 11.261, 7.294], [11.275, 6.506, 6.405], [7.047, 5.284, 8.76], [0.728, 9.012, 5.837], [5.855, 2.494, 9.849], [1.195, 1.859, 8.046], [9.318, 10.742, 11.632]]}}, "structure_relaxed_by_dft": {"cubic_cell_side_angstrom": 11.752, "positions_angstrom": {"Hf": [[6.56, 1.122, 11.0], [2.498, 7.986, 1.356], [8.249, 8.704, 4.109], [2.726, 11.046, 2.699], [6.124, 11.318, 4.375], [5.066, 1.689, 2.022], [11.178, 5.876, 8.345], [8.958, 6.441, 1.983], [0.884, 0.009, 9.095], [2.024, 3.497, 6.866], [1.526, 7.161, 6.242], [5.666, 7.351, 9.333], [8.037, 6.191, 6.984], [9.304, 11.48, 9.805], [9.473, 11.686, 3.905], [11.116, 1.376, 6.804], [5.462, 4.404, 7.764], [1.143, 1.794, 4.204]], "La": [[10.436, 8.97, 7.002], [3.943, 10.17, 11.039], [3.488, 1.991, 9.802], [11.574, 8.272, 11.053], [8.654, 5.992, 10.481], [1.786, 3.255, 1.132], [8.198, 2.665, 8.604], [6.666, 10.262, 7.637], [11.682, 0.06, 0.675], [2.974, 4.982, 3.787], [7.571, 9.426, 0.651], [2.657, 10.487, 6.46], [5.401, 6.315, 1.227], [10.972, 5.04, 4.567], [2.562, 6.027, 9.821], [11.694, 3.119, 10.016], [0.033, 8.874, 3.579], [8.99, 2.922, 1.294], [7.661, 2.773, 5.092], [5.152, 7.374, 5.551]], "O": [[2.799, 11.276, 8.917], [11.429, 6.03, 10.387], [2.48, 9.13, 3.148], [0.471, 8.099, 1.433], [3.702, 3.394, 7.964], [4.846, 6.218, 3.566], [5.973, 1.595, 3.827], [6.245, 5.36, 6.173], [8.997, 10.099, 8.404], [10.815, 10.936, 2.581], [1.305, 1.164, 10.722], [2.076, 11.663, 4.522], [8.515, 7.679, 5.792], [9.517, 7.483, 0.407], [7.8, 5.184, 0.796], [0.928, 4.545, 8.267], [7.397, 7.617, 2.488], [11.168, 0.762, 4.863], [11.45, 10.559, 10.151], [1.649, 1.106, 2.276], [1.145, 6.631, 4.28], [9.882, 7.445, 3.475], [9.261, 1.936, 6.69], [2.202, 8.087, 11.073], [2.551, 5.322, 6.136], [6.202, 10.915, 11.396], [6.765, 2.026, 1.088], [3.938, 3.28, 2.159], [9.769, 9.852, 4.906], [2.062, 10.511, 0.867], [4.995, 11.109, 6.018], [8.592, 1.656, 10.877], [5.024, 9.214, 9.185], [2.236, 3.82, 10.682], [9.895, 4.29, 9.034], [2.685, 2.649, 5.135], [0.881, 3.605, 3.251], [7.054, 7.666, 10.786], [8.973, 4.741, 5.988], [7.384, 0.249, 9.166], [9.413, 6.977, 8.375], [6.661, 7.794, 7.592], [7.874, 10.505, 3.002], [7.785, 0.142, 5.284], [10.581, 1.136, 8.963], [4.45, 1.109, 0.058], [2.829, 6.035, 1.516], [4.471, 8.524, 0.977], [9.024, 1.768, 3.251], [11.224, 2.514, 0.534], [3.231, 8.268, 6.343], [9.663, 4.716, 2.711], [0.905, 7.379, 8.32], [6.506, 2.832, 7.052], [4.655, 6.268, 10.779], [4.418, 6.157, 8.168], [4.666, 11.451, 2.685], [6.45, 9.257, 4.881], [0.192, 3.009, 5.856], [0.168, 11.234, 7.261], [11.263, 6.494, 6.4], [7.06, 5.246, 8.765], [0.748, 8.996, 5.832], [5.842, 2.547, 9.782], [1.201, 1.861, 8.019], [9.305, 10.698, 11.613]]}}, "run_times": ["melt and quench on the learned potential PET-MAD-S 1.6 (with VASP's single points, to correct its pressure), 6 runs (96 to 104 atoms): 7,122 to 15,261 s each on 4 vCPUs (AMD EPYC, Intel Xeon).", "r²SCAN+rVV10 relaxation in VASP, 6 runs (96 to 104 atoms): 657 to 3,666 s each on 16 vCPUs (AMD EPYC, Intel Xeon).", "r²SCAN response to a field in VASP, 4 runs (96 to 104 atoms): 2,564 to 5,203 s each on 16 vCPUs (AMD EPYC, Intel Xeon).", "r²SCAN+rVV10 force constants in VASP, 4 runs (96 to 104 atoms): 1,064 to 1,668 s each on 16 vCPUs (AMD EPYC, Intel Xeon).", "r²SCAN+rVV10 elastic constants in VASP, 6 runs (96 to 104 atoms): 2,141 to 5,741 s each on 16 vCPUs (AMD EPYC, Intel Xeon).", "HSE06 levels in VASP, 4 runs (96 to 104 atoms): 401 to 686 s each on 16 vCPUs (AMD EPYC).", "r²SCAN optical spectrum in VASP, 4 runs (96 to 104 atoms): 920 to 1,694 s each on 16 vCPUs (AMD EPYC, Intel Xeon).", "r²SCAN response to a field in VASP (again, by damped steps, as the Born charges had missed their sum rule) (104 atoms): 2,296 s on 16 vCPUs (Intel Xeon)."]}